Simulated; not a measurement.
{"material": "amorphous Ta₅₉Mg₃₀Hf₁₁ oxide", "family": "amorphous high-κ oxides", "design": {"base": "Ta", "second": "Hf", "second_percent": 11, "third": "Mg", "third_percent": 30, "fourth": null, "fourth_percent": 0, "nitrogen": 0}, "nominal_atomic_percent": {"Hf": 3.67, "Mg": 10.02, "O": 66.61, "Ta": 19.7}, "method": "One cell of this glass, which learned potentials quenched from the melt and DFT then relaxed. One cell's values scatter about the glass's. Springs kept the hot anions from pairing. So fast a quench leaves more disorder than a real glass has, and the composition may really crystallise or unmix. VASP then calculated the cells in r²SCAN+rVV10 at one k-point, without spin. A cell counts as relaxed if no force is over 0.15 eV/Å. A learned potential proposes how the ions follow a strain or a field, and directions in which it slides are pinned. That can leave one cell's modulus a fifth too high. The moduli are Voigt's averages, an upper bound. Neighbours are counted within 1.32 times the cation's usual distance to its three nearest anions, and their means are over the cations. The mean bond length averages each kind of bond's median. The formation energy is from the elements' crystals and molecules, whose runs had their own cutoff and k-meshes, with no correction. The electrons' responses are plain r²SCAN's. The spectrum is of independent electrons on a finer mesh, with the empty bands raised by HSE06's shift. Tauc's line is fitted where α is 30,000 to 200,000 per cm, and no gap is given where it ends well below the cells' lowest transitions. The index is at 633 nm, from ε∞ in a finite field, with that spectrum's dispersion.", "check_against_measurements": {"summary": "Against measurements on dense films and bulk glasses of oxides and oxynitrides, this method's mean error, and its root-mean-square error in a change, were: density 1% low and 5% (45 cases); Young's modulus 18% low and 21% (29 cases); index 1% high and 3% (34 cases); dielectric constant κ 3% low and 37% (76 cases); Tauc gap 13% low and 23% (31 cases, and 1 with no value). Over amorphous materials of all sorts, they were 1% high and 2% for 50 bond lengths, and 1% high and 13% for 53 coordination numbers. No formation energy or thermal conductivity was compared.", "properties": {"density": {"bar": "met", "least_change_taken_as_resolved": "12%"}, "Young's modulus": {"bar": "missed, with an error in a change of 21% (23% among films), against a bar of 11% and 64% for predicting no change", "least_change_taken_as_resolved": "26%"}, "refractive index": {"bar": "missed, with an error in a change of 4.1% among films, against a bar of 3.5% and 19% for predicting no change", "least_change_taken_as_resolved": "7%"}, "dielectric constant κ": {"bar": "missed, with an error in a change of 37% (45% among films), against a bar of 15% and 90% for predicting no change", "least_change_taken_as_resolved": "57%"}, "Tauc gap": {"bar": "missed, with an error in a change of 23%, against a bar of 9% and 39% for predicting no change", "least_change_taken_as_resolved": "26%"}, "mean bond length": {"bar": "missed, with an error in a change of 2.7% among films, against a bar of 2% and 22% for predicting no change", "least_change_taken_as_resolved": "4%"}, "mean coordination number": {"bar": "missed, with an error in a change of 13% (15% among films), against a bar of 10% and 69% for predicting no change", "least_change_taken_as_resolved": "17%"}}}, "atoms_in_the_cell": {"Hf": 3, "Mg": 11, "O": 67, "Ta": 20}, "density_g_per_cm3": 7.489, "youngs_modulus_gpa": 131.889, "mean_coordination": 5.853, "mean_bond_length_angstrom": 2.02, "formation_energy_ev_per_atom": -3.129, "bulk_modulus_gpa": 103.062, "shear_modulus_gpa": 51.25, "failures": [], "structure_from_the_learned_potential": {"cubic_cell_side_angstrom": 10.707, "positions_angstrom": {"Hf": [[6.665, 4.871, 3.736], [8.353, 10.17, 9.94], [6.593, 7.668, 0.669]], "Mg": [[9.594, 4.013, 2.818], [5.14, 10.547, 5.124], [1.89, 9.68, 3.125], [4.55, 6.02, 6.311], [10.394, 0.818, 3.1], [1.478, 6.952, 7.921], [7.098, 10.671, 2.313], [2.592, 0.04, 8.028], [6.89, 1.435, 7.929], [9.421, 8.039, 1.972], [4.203, 4.67, 0.682]], "O": [[1.094, 2.442, 10.317], [3.837, 2.626, 1.126], [3.206, 7.145, 7.107], [3.811, 4.226, 9.43], [9.636, 9.849, 8.311], [6.288, 3.208, 0.206], [5.04, 8.867, 6.29], [0.087, 2.636, 2.315], [10.601, 9.693, 2.356], [2.116, 8.688, 1.274], [0.88, 0.776, 6.952], [6.791, 10.186, 8.479], [4.049, 4.228, 6.5], [10.518, 5.021, 4.164], [6.8, 9.646, 4.066], [6.933, 0.57, 0.292], [5.257, 8.005, 9.837], [1.453, 8.89, 7.061], [7.728, 8.135, 9.557], [8.071, 5.457, 9.211], [2.99, 1.941, 7.446], [1.849, 9.955, 9.743], [6.413, 5.508, 5.6], [7.437, 8.254, 6.634], [10.076, 8.613, 10.691], [10.055, 8.265, 5.774], [0.115, 6.013, 10.62], [9.083, 10.479, 5.455], [4.873, 8.644, 1.377], [9.17, 3.589, 10.694], [1.686, 0.66, 1.566], [4.124, 1.612, 4.85], [0.429, 6.892, 2.468], [2.464, 7.226, 10.021], [0.701, 5.935, 6.153], [6.18, 6.878, 2.872], [8.353, 6.528, 0.859], [9.278, 2.304, 6.152], [8.577, 1.474, 8.902], [7.85, 9.169, 1.286], [1.191, 0.455, 4.354], [3.397, 6.468, 1.922], [5.457, 1.123, 2.333], [4.054, 0.02, 0.167], [6.631, 1.018, 6.019], [1.648, 8.088, 4.467], [10.414, 3.626, 8.011], [6.269, 2.887, 4.195], [6.435, 3.547, 7.722], [4.919, 4.377, 2.799], [1.123, 3.113, 5.607], [10.297, 7.125, 8.229], [5.892, 6.568, 7.852], [2.571, 2.622, 3.319], [10.006, 0.584, 10.699], [8.861, 5.328, 6.646], [7.852, 4.433, 2.157], [1.995, 4.609, 1.143], [8.904, 7.428, 3.859], [4.038, 9.462, 8.539], [3.82, 9.289, 3.841], [8.48, 3.82, 4.546], [5.905, 5.728, 0.382], [8.436, 1.169, 3.278], [3.134, 10.46, 6.069], [4.002, 6.917, 4.715], [5.2, 1.672, 9.004]], "Ta": [[5.857, 8.617, 8.015], [3.576, 8.901, 10.39], [7.16, 5.246, 7.389], [8.156, 8.802, 5.06], [0.135, 6.892, 4.609], [0.663, 10.074, 0.53], [5.267, 1.44, 0.189], [10.054, 2.535, 9.466], [10.186, 4.061, 5.959], [1.737, 2.674, 1.427], [10.54, 9.943, 6.771], [3.065, 8.523, 5.829], [7.473, 4.629, 0.304], [9.39, 6.957, 9.735], [2.22, 1.57, 5.48], [7.882, 1.902, 4.923], [1.601, 6.536, 0.994], [4.278, 3.229, 7.996], [4.519, 2.531, 3.185], [4.425, 7.592, 3.012]]}}, "structure_relaxed_by_dft": {"cubic_cell_side_angstrom": 10.68, "positions_angstrom": {"Hf": [[6.66, 4.865, 3.72], [8.333, 10.149, 9.904], [6.574, 7.645, 0.667]], "Mg": [[9.584, 4.002, 2.798], [5.125, 10.516, 5.122], [1.886, 9.673, 3.12], [4.539, 6.016, 6.293], [10.362, 0.797, 3.11], [1.467, 6.955, 7.888], [7.082, 10.642, 2.299], [2.579, 0.042, 8.014], [6.858, 1.434, 7.915], [9.385, 8.003, 1.962], [4.193, 4.684, 0.726]], "O": [[1.121, 2.411, 10.302], [3.831, 2.63, 1.148], [3.207, 7.144, 7.1], [3.796, 4.221, 9.451], [9.605, 9.85, 8.263], [6.306, 3.173, 0.219], [5.036, 8.826, 6.257], [0.084, 2.606, 2.331], [10.562, 9.652, 2.364], [2.1, 8.638, 1.275], [0.886, 0.821, 6.987], [6.781, 10.168, 8.45], [4.026, 4.227, 6.49], [10.497, 4.995, 4.152], [6.767, 9.624, 4.05], [6.9, 0.535, 0.289], [5.236, 7.968, 9.806], [1.437, 8.895, 7.014], [7.7, 8.113, 9.525], [8.067, 5.431, 9.173], [3.002, 1.936, 7.427], [1.839, 9.926, 9.723], [6.394, 5.5, 5.579], [7.435, 8.215, 6.628], [10.04, 8.59, 10.66], [10.045, 8.32, 5.663], [0.126, 5.98, 10.545], [9.011, 10.486, 5.416], [4.846, 8.624, 1.364], [9.186, 3.584, 10.673], [1.692, 0.625, 1.605], [4.137, 1.614, 4.867], [0.411, 6.863, 2.441], [2.449, 7.211, 9.969], [0.714, 5.967, 6.131], [6.165, 6.858, 2.858], [8.348, 6.506, 0.847], [9.249, 2.286, 6.172], [8.541, 1.489, 8.889], [7.83, 9.132, 1.293], [1.153, 0.413, 4.414], [3.406, 6.434, 1.877], [5.445, 1.12, 2.331], [4.023, 0.023, 0.169], [6.591, 1.016, 6.016], [1.658, 8.063, 4.427], [10.402, 3.637, 7.993], [6.277, 2.878, 4.181], [6.402, 3.538, 7.704], [4.903, 4.383, 2.81], [1.13, 3.122, 5.604], [10.26, 7.173, 8.174], [5.871, 6.553, 7.833], [2.561, 2.583, 3.344], [9.98, 0.59, 10.671], [8.844, 5.337, 6.612], [7.843, 4.421, 2.157], [1.966, 4.583, 1.173], [8.841, 7.346, 3.848], [4.035, 9.45, 8.511], [3.814, 9.278, 3.833], [8.485, 3.781, 4.539], [5.902, 5.706, 0.366], [8.413, 1.166, 3.244], [3.142, 10.443, 6.064], [3.974, 6.885, 4.691], [5.175, 1.671, 8.987]], "Ta": [[5.837, 8.598, 7.997], [3.57, 8.875, 10.364], [7.141, 5.237, 7.363], [8.122, 8.756, 5.032], [0.137, 6.874, 4.57], [0.647, 10.033, 0.535], [5.249, 1.44, 0.204], [10.051, 2.516, 9.436], [10.144, 4.044, 5.938], [1.737, 2.639, 1.444], [10.506, 9.98, 6.717], [3.047, 8.51, 5.811], [7.482, 4.609, 0.299], [9.366, 6.935, 9.683], [2.227, 1.584, 5.478], [7.872, 1.853, 4.915], [1.595, 6.509, 0.971], [4.268, 3.242, 8.001], [4.521, 2.53, 3.201], [4.409, 7.575, 3.003]]}}, "run_times": ["melt and quench on the learned potential PET-MAD-S 1.6 (with VASP's single points, to correct its pressure), 6 runs (99 to 102 atoms): 6,328 to 6,879 s each on 4 vCPUs (AMD EPYC).", "r²SCAN+rVV10 relaxation in VASP, 6 runs (99 to 102 atoms): 369 to 1,044 s each on 16 vCPUs (AMD EPYC, Intel Xeon).", "r²SCAN response to a field in VASP, 4 runs (99 to 102 atoms): 962 to 2,348 s each on 16 vCPUs (AMD EPYC, Intel Xeon).", "r²SCAN+rVV10 force constants in VASP, 4 runs (99 to 102 atoms): 459 to 728 s each on 16 vCPUs (AMD EPYC, Intel Xeon).", "r²SCAN+rVV10 elastic constants in VASP, 6 runs (99 to 102 atoms): 876 to 1,865 s each on 16 vCPUs (AMD EPYC, Intel Xeon).", "HSE06 levels in VASP, 4 runs (99 to 102 atoms): 132 to 321 s each on 16 vCPUs (AMD EPYC, Intel Xeon).", "r²SCAN optical spectrum in VASP, 4 runs (99 to 102 atoms): 277 to 800 s each on 16 vCPUs (AMD EPYC, Intel Xeon)."]}